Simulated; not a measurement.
{"formula": "CsCl2F", "space_group": "P4/mmm", "property": "orbital make-up of the electronic states", "method": {"name": "r²SCAN+rVV10, with Löwdin's projections of the states", "program": "our DFT code", "known_error": "In our tests on 61 crystals, our DFT code and VASP agreed within 0.05 eV on a centre and 1 point on a share nine times in ten, but another choice of orbitals often changes a share by 10 to 60% of itself, and typically moves a centre by 0.1 eV, or by 0.3 for an early metal's d and 0.7 for a metal's p."}, "notes": ["Our DFT code projects the states on free atoms' orbitals, made orthogonal by Löwdin's method, and our own script averages over energy, so counts and shares are approximate.", "A shell's centre is the mean energy of the middle 80% of its filled states, over all its element's atoms, and its marks are the means around their 10% and 90% points. Its count includes its share of the bonds, so a formally empty shell has one too.", "What a shell has below the lowest energy that is counted, as in the 2s bands of N, O and F, is left out, so its count can be short.", "Energies are from the valence-band top, and states are counted down to −12 eV, or −17 for Cs 5p. A shell may have gaps between its marks, so its centre is a mean and needn't be a level. Weight in a distant band can pull a mark far out, and the centre too.", "The shares of the highest filled and the lowest empty state are means over any states that are degenerate with them. Those within 0.3 eV can differ, since a flatter band nearby can outweigh that state.", "The rest of the states lies in shells that aren't named, such as most elements' outer s, or in no orbital, as between the atoms. Most metals' empty p shells aren't projected on, so their neighbours' counts and shares take in part of that weight.", "The empty d shell of Cs isn't projected on, so the other atoms' shares take in part of that weight.", "These states are calculated without spin–orbit coupling, which would split Cs 5p.", "The remaining notes are on the crystal's structure and ground state.", "The gap of a halide in r²SCAN+rVV10 is typically 25 to 35% too narrow, by our tests."], "structure": {"cell": {"a": 4.143, "c": 6.868}, "sites": [["Cs", "1a", 0, 0, 0], ["Cl", "2h", 0.5, 0.5, 0.3489], ["F", "1c", 0.5, 0.5, 0]], "relaxed_in": "r²SCAN+rVV10", "starting_structure": "a calculated one, made by putting other elements into a structure from the Materials Project or the Crystallography Open Database and relaxing it with the learned potential PET-OMat"}, "values": {"filled_shells": {"Cs 5p": {"electrons_per_atom": 6.0, "centre_eV": -5.71, "lower_mark_eV": -6.1, "upper_mark_eV": -4.7}, "Cl 3p": {"electrons_per_atom": 4.9, "centre_eV": -2.09, "lower_mark_eV": -4.9, "upper_mark_eV": -0.2}, "F 2p": {"electrons_per_atom": 5.7, "centre_eV": -1.31, "lower_mark_eV": -3.1, "upper_mark_eV": -0.5}}, "shares_within_0.3_eV_of_the_valence_band_top_percent": {"Cl 3p": 89, "F 2p": 11, "the rest": 1}, "shares_within_0.3_eV_of_the_conduction_band_bottom_percent": {"Cl 3p": 88, "F 2p": 2, "the rest": 10}, "shares_of_the_highest_filled_state_percent": {"Cl 3p": 88, "F 2p": 12}, "shares_of_the_lowest_empty_state_percent": {"Cl 3p": 84, "the rest": 16}}, "ground_state": {"method": "r²SCAN+rVV10", "program": "our DFT code", "energy_above_hull_meV_per_atom": 12, "magnetic_order": "none"}, "notes_on_the_results": {"notes": ["The highest energy at which Cs 5p holds most of the states is −5.19 eV, with no empty range between that and the next filled states."]}, "run_times": {"this_property": ["Our DFT code, r²SCAN+rVV10 single point with density of states (4 atoms, 144 k-points, 1,568-point k-mesh for the density of states): 21 s on 4 vCPUs (Intel Xeon)."]}}